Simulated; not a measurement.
{"formula": "Sr2ZnO2BrCl", "space_group": "I4mm", "property": "orbital make-up of the electronic states", "method": {"name": "r²SCAN, with Löwdin's projections of the states", "program": "our DFT code", "known_error": "In our tests on 61 crystals, our DFT code and VASP agreed within 0.05 eV on a centre and 1 point on a share nine times in ten, but another choice of orbitals often changes a share by 10 to 60% of itself, and typically moves a centre by 0.1 eV, or by 0.3 for an early metal's d and 0.7 for a metal's p."}, "notes": ["Our DFT code projects the states on free atoms' orbitals, made orthogonal by Löwdin's method, and our own script averages over energy, so counts and shares are approximate.", "A shell's centre is the mean energy of the middle 80% of its filled states, over all its element's atoms, and its marks are the means around their 10% and 90% points. Its count includes its share of the bonds, so a formally empty shell has one too.", "What a shell has below the lowest energy that is counted, as in the 2s bands of N, O and F, is left out, so its count can be short.", "In our tests against measurement (in arXiv:1505.05245 and arXiv:2007.11150), r²SCAN put the d states of Zn and Cd 1.6 to 3.2 eV too high.", "Energies are from the valence-band top, and states are counted down to −12 eV, or −17 for Zn 3d. A shell may have gaps between its marks, so its centre is a mean and needn't be a level. Weight in a distant band can pull a mark far out, and the centre too.", "The shares of the highest filled and the lowest empty state are means over any states that are degenerate with them. Those within 0.3 eV can differ, since a flatter band nearby can outweigh that state.", "The empty d shell of Sr is projected on for the shares, and not for the counts.", "The d shell of Sr is wide enough to take in part of the neighbours' states, so its weight in the filled states can be too high.", "These states are calculated without spin–orbit coupling, which would split Br 4p.", "The remaining notes are on the crystal's structure and ground state.", "The gap of an oxide of Zn, Cd, In or tetravalent Sn in r²SCAN is often half the real one."], "caution": "Some of these results are doubtful; see the notes after them.", "values": {"filled_shells": {"Zn 3d": {"electrons_per_atom": 9.9, "centre_eV": -6.2, "lower_mark_eV": -6.7, "upper_mark_eV": -4.3}, "O 2p": {"electrons_per_atom": 5.4, "centre_eV": -2.97, "lower_mark_eV": -5.9, "upper_mark_eV": -1.7}, "Br 4p": {"electrons_per_atom": 5.7, "centre_eV": -3.79, "lower_mark_eV": -4.9, "upper_mark_eV": -2.9}, "Cl 3p": {"electrons_per_atom": 5.7, "centre_eV": -4.36, "lower_mark_eV": -5.4, "upper_mark_eV": -3.1}}, "shares_within_0.3_eV_of_the_valence_band_top_percent": {"O 2p": 78, "Zn 3d": 20, "the rest": 2}, "shares_within_0.3_eV_of_the_conduction_band_bottom_percent": {"Sr 4d": 9, "Br 4p": 4, "Cl 3p": 4, "O 2p": 2, "the rest": 81}, "shares_of_the_highest_filled_state_percent": {"O 2p": 78, "Zn 3d": 20, "the rest": 1}, "shares_of_the_lowest_empty_state_percent": {"Br 4p": 3, "Cl 3p": 3, "Sr 4d": 1, "the rest": 93}}, "structure": {"cell": {"a": 4.072, "c": 16.176}, "sites": [["Sr", "2a", 0, 0, 0], ["Sr", "2a", 0, 0, 0.2016], ["Zn", "2a", 0, 0, 0.6013], ["O", "4b", 0, 0.5, 0.0989], ["Br", "2a", 0, 0, 0.4136], ["Cl", "2a", 0, 0, 0.7686]], "relaxed_in": "r²SCAN", "starting_structure": "a calculated one from the Open Quantum Materials Database"}, "ground_state": {"method": "r²SCAN", "program": "our DFT code", "energy_above_hull_meV_per_atom": 15, "magnetic_order": "none"}, "notes_on_the_results": {"notes": ["The rest of the states lies in shells that aren't named, such as most elements' outer s, or in no orbital, as between the atoms. At the conduction-band bottom it is so large that the named shells are a poor description. Most metals' empty p shells aren't projected on, so their neighbours' counts and shares take in part of that weight."]}, "run_times": {"this_property": ["Our DFT code, r²SCAN single point with density of states, 2 runs (7 atoms, 7×7×7 k-mesh, 14×14×14 k-mesh for the density of states): 17 to 24 s each on 16 vCPUs.", "Of these, the runs added for the analysis of the shells (methods run: r²SCAN) used 6.4 vCPU-minutes.", "Of these, the runs added for the analysis of the band edges (methods run: r²SCAN) used 4.5 vCPU-minutes.", "A calculation may also rest on runs that weren't added for it."]}}